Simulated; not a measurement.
{"formula": "LaMo6S8", "space_group": "R-3", "property": "relaxed structure and formation energy", "method": {"name": "r²SCAN", "program": "dft", "known_error": "On compounds other than oxides and halides in our tests, it missed measured formation enthalpies by 0.06 eV per atom and volumes by 1.6% on average. Its competing phases and elements may have used any of our builds. Put on one zero, their energies agreed within 0.13 meV per atom in nine of ten, but about one magnetic run in fifty ended in another state."}, "notes": ["A learned potential took the relaxation's first steps, and DFT finished it. No distortion of lower symmetry was looked for, except any that an order of spins or orbitals brings, so the crystal may be unstable against one.", "The hull is built from a list of measured and predicted phases of these elements, in the same method. Most of those were relaxed by a learned potential and then loosely by DFT, which in a few left the potential's cell as it was.", "In our tests the cohesive energies of 22 transition metals missed by 0.4 eV per atom on average, and a compound carries its elements' errors in proportion.", "The states at the Fermi level are averaged over about 0.1 eV.", "A label such as S1 counts that element's sites, in the structure's order.", "Our list of phases has no other structure of this formula, so none was compared."], "structure": {"cell": {"a": 9.2, "c": 11.549}, "sites": [["La", "3a", 0, 0, 0], ["Mo", "18f", 0.0152, 0.1734, 0.4045], ["S", "6c", 0, 0, 0.2446], ["S", "18f", 0.0039, 0.3761, 0.2508]], "relaxed_in": "r²SCAN", "before_relaxation": {"source": "a calculated one from the Materials Project", "space_group": "R-3", "cell": {"a": 9.194, "c": 11.552}, "sites": [["La", "3a", 0, 0, 0], ["Mo", "18f", 0.0154, 0.1737, 0.4044], ["S", "6c", 0, 0, 0.2448], ["S", "18f", 0.0034, 0.376, 0.2506]]}}, "values": {"formation_energy_eV_per_atom": -1.116, "energy_above_hull_meV_per_atom": 0, "cohesive_energy_eV_per_atom": 5.21, "band_gap_eV": 0.0, "states_at_fermi_level_per_eV_per_atom": 0.46, "unenhanced_sommerfeld_coefficient_mJ_per_K2_per_mol_of_atoms": 1.08, "density_g_per_cm3": 5.71, "volume_Å3_per_atom": 18.81, "magnetic_order": "none", "dimensions_of_bonding": 3, "is_polar": false, "nearest_neighbours_Å": {"Mo–S": 2.4, "La–S": 2.82}, "neighbours": {"La": "8 S (2 at 2.82 and 6 at 3.08 Å) [LaS₈ cube]", "Mo": "5 S at 2.40 to 2.61 Å and 5 Mo (2 at 2.65, 2 at 2.69 and 1 at 3.30 Å)", "S1": "3 Mo at 2.40 Å and 1 La at 2.82 Å", "S2": "4 Mo at 2.45 to 2.61 Å and 1 La at 3.08 Å"}, "lowest_mixture_of_other_formulas": [{"formula": "MoS2", "space_group": "P6_3/mmc", "share_of_atoms": 0.65, "formation_energy_eV_per_atom": -0.977, "structure_is_from": "the Materials Project"}, {"formula": "Mo", "share_of_atoms": 0.183}, {"formula": "La2S3", "space_group": "Pnma", "share_of_atoms": 0.167, "formation_energy_eV_per_atom": -2.517, "structure_is_from": "the Materials Project"}], "energy_above_that_mixture_meV_per_atom": -62}, "measured": ["Measured: Sommerfeld coefficient 2.53 mJ/(K²·mol of atoms) (Chevrel phase).", "Measured: band gap 0 eV (Chevrel, a metal, no gap)."], "notes_on_the_results": {"notes": ["Through its 8 S, La shares edges with 6 Mo, and corners with 18 Mo. Through its 5 S, Mo shares edges with 1 La and 5 Mo, and corners with 3 La and 4 Mo (Mo–S–Mo 123 to 135°).", "The formation energy is relative to double hcp La, bcc Mo and orthorhombic S₈.", "The relaxed crystal is itself among the listed phases, one from the Materials Project, and the Materials Project or the COD lists a sample in its space group.", "No lower state came from starting with parallel spins.", "Its Fermi level lies about 0.2 eV below a gap of about 1.1 eV, with 1 hole between them for every 15 atoms."]}, "run_times": {"relaxation_and_ground_state": ["r²SCAN single point, 5 runs (15 atoms): from 7 s (32 k-points, spin-polarised) to 58 s (432 k-points) on 4 vCPUs, summing to 1.9 min.", "r²SCAN relaxation (15 atoms, 128 k-points, 7 steps): 15 s on 16 vCPUs (AMD EPYC).", "r²SCAN single point with band energies (15 atoms, 196 k-points, bands at 136 k-points): 55 s on 4 vCPUs (Intel Xeon 6975P-C).", "Together these used 15 vCPU-minutes."]}}